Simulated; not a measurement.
{"formula": "SrCu4Al6", "space_group": "P-6m2", "property": "electric field gradients and quadrupole couplings", "method": {"name": "r²SCAN", "program": "dft", "known_error": "In our tests on 74 crystals, 83 quadrupole couplings of various elements lay typically 10% from the measured ones, and within 25% four times in five, though small ones can be far off."}, "notes": ["The gradients are for atoms at rest. Vzz is the tensor's principal value of largest size. A coupling is the size of eQVzz/h, for the isotope's tabulated quadrupole moment Q (Stone, IAEA, INDC(NDS)-0833, 2021). A site's number counts its element's sites in the structure's order."], "caution": "Some of these results are doubtful; see the notes after them.", "structure": {"cell": {"a": 7.082, "c": 4.043}, "sites": [["Sr", "1a", 0, 0, 0], ["Cu", "1c", "1/3", "2/3", 0], ["Cu", "3k", 0.7887, 0.2113, 0.5], ["Al", "3j", 0.5346, 0.4654, 0], ["Al", "3k", 0.2035, 0.7965, 0.5]], "relaxed_in": "r²SCAN", "starting_structure": "a calculated one from the Alexandria database"}, "values": {"sites": {"Sr": {"Vzz_1e21_V_per_m2": -3.45, "asymmetry": 0.0, "isotope": "87Sr", "quadrupole_coupling_size_MHz": 25.5, "highest_NQR_line_MHz": 4.25}, "Cu1": {"Vzz_1e21_V_per_m2": -0.32, "asymmetry": 0.0, "Vzz_axis": "along c", "isotope": "63Cu", "quadrupole_coupling_size_MHz": 1.68, "highest_NQR_line_MHz": 0.841}, "Cu2": {"Vzz_1e21_V_per_m2": -1.78, "asymmetry": 0.37, "Vzz_axis": "at right angles to c", "isotope": "63Cu", "quadrupole_coupling_size_MHz": 9.47, "highest_NQR_line_MHz": 4.84}, "Al1": {"Vzz_1e21_V_per_m2": -0.59, "asymmetry": 0.68, "isotope": "27Al", "quadrupole_coupling_size_MHz": 2.09, "highest_NQR_line_MHz": 0.583}, "Al2": {"Vzz_1e21_V_per_m2": -0.74, "asymmetry": 0.57, "isotope": "27Al", "quadrupole_coupling_size_MHz": 2.62, "highest_NQR_line_MHz": 0.743}}}, "ground_state": {"method": "r²SCAN", "program": "dft", "energy_above_hull_meV_per_atom": 38, "magnetic_order": "none"}, "notes_on_the_results": {"notes": ["At Cu1, a coarser mesh of k-points changes the gradient by 11%.", "At Cu2, a coarser mesh of k-points changes the gradient by 11%.", "By Löwdin's projections, Cu1's d orbitals hold 9.67 electrons, and dxy + dx²−y² − (dxz + dyz)/2 − dz² is +0.01, with z along the axis of Vzz; Cu2's d orbitals hold 9.71 electrons, and dxy + dx²−y² − (dxz + dyz)/2 − dz² is −0.03, with z along the axis of Vzz. These counts move charge from anions to cations, so they compare only between sites with like neighbours, and to about 0.03 electron. A positive imbalance makes Vzz more positive, but uneven p orbitals, which aren't counted, often outweigh it.", "At Sr, Al1 and Al2, a coarser mesh of k-points may change the gradient by up to a quarter, or by 0.04 × 10²¹ V/m² where it is small."]}, "run_times": {"this_property": ["r²SCAN single point with electric field gradients, 2 runs (11 atoms): 22 s (588 k-points) and 39 s (1,296 k-points) on 4 vCPUs (AMD EPYC).", "r²SCAN single point (11 atoms, 588 k-points): 27 s on 4 vCPUs (AMD EPYC).", "Together these used 5.9 vCPU-minutes."]}}